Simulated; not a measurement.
{"formula": "V2Ni3Ru", "space_group": "Cmmm", "property": "altermagnetism and spin splitting", "method": {"name": "r²SCAN", "program": "dft", "known_error": "Its classing of a given order agreed with a second analysis for all 137 antiferromagnets in our tests, so it is as sure as the calculated order and structure."}, "notes": ["In the calculated order, spins are opposed in all of the Ru–V pairs at 2.47 Å and in all of the V–V pairs at 2.60 Å. The real crystal's pattern can be another."], "caution": "The crystal's structure or ground state is in some doubt; see the notes after the results.", "structure": {"cell": {"a": 3.54, "b": 10.712, "c": 3.721}, "sites": [["V", "4i", 0, 0.3386, 0], ["Ni", "2c", 0.5, 0, 0.5], ["Ni", "4j", 0, 0.1692, 0.5], ["Ru", "2a", 0, 0, 0]], "relaxed_in": "r²SCAN", "starting_structure": "a calculated one from the Alexandria database"}, "values": {"is_altermagnet": false, "largest_spin_moment_within_a_sphere_μB": 0.46}, "ground_state": {"method": "r²SCAN", "program": "dft", "energy_above_hull_meV_per_atom": 77, "magnetic_order": "antiferromagnetic"}, "notes_on_the_results": {"notes": ["It isn't an altermagnet, since a translation takes one spin's atoms to the other's, which makes the two spins' bands the same at every k-point. None of the orders that were searched is one.", "The remaining notes are on the crystal's structure and ground state.", "DFT often gives a metal weak moments that the real one lacks, so this one's may not be real."]}}